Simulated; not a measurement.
{"formula": "TaSe2", "space_group": "P6_3mc", "property": "Bader charges", "method": {"name": "r²SCAN+rVV10, with Bader's analysis of the density", "program": "our DFT code", "known_error": "In our tests on over 100 crystals, our DFT code's and VASP's mean charges of an element differed by 0.01 e in the median, and by about 0.3 e at most, in perchlorates, where our DFT code's match a calculation with all the electrons."}, "notes": ["A Bader charge is not an oxidation state: in a salt it's usually smaller, and in an alloy it also counts how the atoms share the space.", "Our own script averages the atoms' charges, and gives any maximum of the density on a bond between two like atoms of a non-metal or metalloid to those atoms.", "Electrons between the atoms, as in an electride, count as an atom's unless the density has a maximum there.", "The values leave out spin–orbit coupling.", "The remaining notes are on the crystal's structure and ground state.", "The magnetic orders were compared without spin–orbit coupling, which is strong on Ta, and can change which is lowest."], "caution": "The crystal's structure or ground state is in some doubt; see the notes after the results.", "values": {"mean_charges_e": {"Ta": 1.64, "Se": -0.82}, "mean_basin_volumes_Å3": {"Ta": 13.9, "Se": 26.5}}, "structure": {"cell": {"a": 3.455, "c": 25.886}, "sites": [["Ta", "2b", "1/3", "2/3", 0], ["Ta", "2b", "1/3", "2/3", 0.2492], ["Se", "2a", 0, 0, 0.0642], ["Se", "2a", 0, 0, 0.4356], ["Se", "2b", "1/3", "2/3", 0.6849], ["Se", "2b", "1/3", "2/3", 0.8136]], "relaxed_in": "r²SCAN+rVV10", "starting_structure": "a calculated one from the Alexandria database"}, "ground_state": {"method": "r²SCAN+rVV10", "program": "our DFT code", "energy_above_hull_meV_per_atom": 0, "magnetic_order": "ferromagnetic", "kind_of_order_is_decided_in_this_method": false}, "notes_on_the_results": {"notes": ["The remaining notes are on the crystal's structure and ground state.", "The crystal's relaxation moved far from the starting structure.", "The crystal's relaxation began in space group C222_1 with 12 atoms in the primitive cell, and didn't keep that symmetry, though it ended within 0.03 Å of some that it had lacked.", "The magnetic order is undecided, since the lowest states are too close to rank with confidence. DFT often gives a metal weak moments that the real one lacks, so this one's may not be real."]}, "run_times": {"this_property": ["Our DFT code, r²SCAN+rVV10 single point with Bader charges (12 atoms, 392 k-points, spin-polarised): 92 s on 16 vCPUs (AMD EPYC)."]}}